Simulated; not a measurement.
{"formula": "CrFe4Pt", "space_group": "F-43m", "property": "band gap", "method": {"name": "HSE06, without phonons or spin–orbit coupling", "program": "dft", "known_error": "In our tests HSE06 closed several narrow gaps, of up to 0.3 eV, and an optical one of 0.75 eV. A zero can also be false where the real crystal has a lower symmetry."}, "notes": ["The remaining notes are on the crystal's structure and ground state.", "r²SCAN puts the magnetic metals Cr, Fe and Co too low in energy beside many of their compounds, so one that has been made can seem unstable, most of all where that element is among its competing phases.", "r²SCAN can give a metal moments that are too large, or that the real one lacks, and can choose the wrong order."], "structure": {"cell": {"a": 6.759}, "sites": [["Cr", "4a", 0, 0, 0], ["Fe", "16e", 0.625, 0.625, 0.625], ["Pt", "4c", 0.25, 0.25, 0.25]], "relaxed_in": "r²SCAN", "starting_structure": "a calculated one from the Alexandria database"}, "values": {"band_gap_eV": 0.0}, "ground_state": {"method": "r²SCAN", "program": "dft", "energy_above_hull_meV_per_atom": 93, "band_gap_eV": 0.0, "band_gap_with_spin_orbit_eV": 0.0, "magnetic_order": "ferrimagnetic"}, "notes_on_the_results": {"notes": ["Neither spin has a gap at the Fermi level in HSE06."]}, "run_times": {"this_property": ["HSE06 single point with band energies (6 atoms, 6×6×6 k-mesh, bands at 7 k-points, spin-polarised): 2.7 min on 16 vCPUs (AMD EPYC).", "HSE06 single point (6 atoms, 6×6×6 k-mesh, spin-polarised): 30 s on 16 vCPUs (AMD EPYC).", "Together these used 51 vCPU-minutes."]}}